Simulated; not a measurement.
{"material": "amorphous Ti₀.₇Ta₀.₃O₁.₅₆N₀.₃₉ on GaN", "family": "amorphous insulators on GaN and silicon carbide", "design": {"channel": "GaN", "host": "Ti", "guest": "Ta", "share": 0.3, "nitrogen": 0.2}, "what": "one periodic stack of amorphous Ti₀.₇Ta₀.₃O₁.₅₆N₀.₃₉ and GaN(0001), with two interfaces", "formula": "Ga120Ta11Ti26H18N135O66", "method": "Quenched from the melt with the learned potential PET-MAD, and partly relaxed in r²SCAN with the channel's inner planes held. The barriers use this stack's line-up, HSE06 edges for the channel, and dielectric-dependent PBE0 edges for the vibrating glass. The channel is two mirrored halves, whose backs are capped with hydrogen and face each other across a gap.", "check_against_measurements": {"summary": "Barriers for holes were compared with 18 photoemission values from three groups, mostly of simple oxides on GaN. A change of insulator within one group's values was 0.63 eV off, against 1.03 eV for predicting no change, but among the metal oxides alone it was hardly better than predicting no change. Barriers for electrons failed the same check (1.6 eV off, no better than no change), and oxynitrides, the interface's own dipole and the other properties are unchecked.", "properties": {"barrier for holes": {"bar": "missed, with an error in a change of 0.63 eV, where 0.5 was allowed and predicting no change gives 1.03", "least_change_taken_as_resolved": "0.65 eV"}}, "failed": {"barrier for electrons": "an error in a change of 1.63 eV, against a bar of 0.50 and 1.60 for predicting no change"}}, "known_limit": "Against 12 measured cases on GaN and SiC, ten of this method's conduction edges were within about 0.8 eV, as often high as low. MgO's was about 3 eV too low, and that of an oxide of Al and Ti 1.5 eV too high. So a change in the barrier for electrons between insulators was no better than predicting none.", "caveats": ["By our own rule, a cell is partly crystallised if its cations' strongest Bragg peak is over half a perfect crystal's. Glassy ones have 0.15 to 0.4 of it, and some lie between.", "The hybrid's gaps of these glasses can miss those of real films by about 2 eV either way. Silica's is 9.9 eV against a measured 8.9 (Afanas'ev and Stesmans, 2000), and MgO's barriers on GaN are 2.3 eV for holes and 0.1 for electrons, against a measured 1.2 and 2.8 (Supardan and colleagues, 2019)."], "against_photoemission": "This very pair wasn't compared. In the check's TiO₂ on GaN, the insulator's conduction edge over the channel's valence edge is 0.53 eV above one group's measured value, and the barrier for holes is 0.34 eV above one group's measured value. Nitrogen moves the valence edge, and this design may miss by another amount.", "quench_ps": 13.8, "partly_crystallised": false, "strongest_bragg_peak_of_the_cations": 0.172, "barriers_ev": {"electrons": 0.372, "holes": 0.233}, "r2scan_gap_at_one_k_point_ev": 2.274, "largest_force_left_ev_angstrom": 0.689, "structure_from_learned_potential": {"lattice_angstrom": [[9.567, 5.524, 0.0], [-9.567, 5.524, 0.0], [0.0, 0.0, 46.387]], "sites_fractional": [["Ga", 0.0001, 0.5046, 0.602], ["Ga", 0.1658, 0.837, 0.6007], ["Ga", 0.0006, 0.003, 0.6101], ["Ga", 0.1565, 0.3327, 0.6041], ["Ga", 0.3313, 0.6707, 0.6044], ["Ga", 0.3294, 0.1716, 0.6043], ["Ga", 0.4986, 0.5063, 0.605], ["Ga", 0.664, 0.8414, 0.6054], ["Ga", 0.4967, 0.0084, 0.6058], ["Ga", 0.663, 0.3426, 0.605], ["Ga", 0.8357, 0.6732, 0.6053], ["Ga", 0.8272, 0.1712, 0.6021], ["N", 0.1676, 0.6696, 0.5895], ["N", 0.3325, 0.0064, 0.5901], ["N", 0.1592, 0.1661, 0.5916], ["N", 0.3277, 0.4996, 0.5918], ["N", 0.498, 0.8409, 0.5911], ["N", 0.4951, 0.3388, 0.5906], ["N", 0.6672, 0.6746, 0.5915], ["N", 0.8356, 0.004, 0.5931], ["N", 0.6611, 0.1747, 0.5904], ["N", 0.833, 0.5062, 0.5908], ["N", 0.997, 0.8409, 0.5912], ["N", 0.9952, 0.3347, 0.5891], ["Ga", 0.1674, 0.6667, 0.548], ["Ga", 0.3345, 0.0016, 0.5485], ["Ga", 0.1648, 0.1654, 0.5495], ["Ga", 0.3327, 0.4995, 0.5492], ["Ga", 0.5, 0.8347, 0.5491], ["Ga", 0.4993, 0.3339, 0.5489], ["Ga", 0.6669, 0.6678, 0.5493], ["Ga", 0.8348, 0.9999, 0.5498], ["Ga", 0.6652, 0.1677, 0.5487], ["Ga", 0.8328, 0.5007, 0.5487], ["Ga", 0.9985, 0.8349, 0.5491], ["Ga", 0.9998, 0.3332, 0.5478], ["N", 0.0, 0.5, 0.5351], ["N", 0.1667, 0.8333, 0.5351], ["N", 0.0, 0.0, 0.5351], ["N", 0.1667, 0.3333, 0.5351], ["N", 0.3333, 0.6667, 0.5351], ["N", 0.3333, 0.1667, 0.5351], ["N", 0.5, 0.5, 0.5351], ["N", 0.6667, 0.8333, 0.5351], ["N", 0.5, 0.0, 0.5351], ["N", 0.6667, 0.3333, 0.5351], ["N", 0.8333, 0.6667, 0.5351], ["N", 0.8333, 0.1667, 0.5351], ["Ga", 0.0, 0.5, 0.4929], ["Ga", 0.1667, 0.8333, 0.4929], ["Ga", 0.0, 0.0, 0.4929], ["Ga", 0.1667, 0.3333, 0.4929], ["Ga", 0.3333, 0.6667, 0.4929], ["Ga", 0.3333, 0.1667, 0.4929], ["Ga", 0.5, 0.5, 0.4929], ["Ga", 0.6667, 0.8333, 0.4929], ["Ga", 0.5, 0.0, 0.4929], ["Ga", 0.6667, 0.3333, 0.4929], ["Ga", 0.8333, 0.6667, 0.4929], ["Ga", 0.8333, 0.1667, 0.4929], ["N", 0.1667, 0.6667, 0.4791], ["N", 0.3333, 1.0, 0.4791], ["N", 0.1667, 0.1667, 0.4791], ["N", 0.3333, 0.5, 0.4791], ["N", 0.5, 0.8333, 0.4791], ["N", 0.5, 0.3333, 0.4791], ["N", 0.6667, 0.6667, 0.4791], ["N", 0.8333, 1.0, 0.4791], ["N", 0.6667, 0.1667, 0.4791], ["N", 0.8333, 0.5, 0.4791], ["N", 0.0, 0.8333, 0.4791], ["N", 1.0, 0.3333, 0.4791], ["Ga", 0.1667, 0.6667, 0.4369], ["Ga", 0.3333, 1.0, 0.4369], ["Ga", 0.1667, 0.1667, 0.4369], ["Ga", 0.3333, 0.5, 0.4369], ["Ga", 0.5, 0.8333, 0.4369], ["Ga", 0.5, 0.3333, 0.4369], ["Ga", 0.6667, 0.6667, 0.4369], ["Ga", 0.8333, 1.0, 0.4369], ["Ga", 0.6667, 0.1667, 0.4369], ["Ga", 0.8333, 0.5, 0.4369], ["Ga", 0.0, 0.8333, 0.4369], ["Ga", 1.0, 0.3333, 0.4369], ["N", 0.0, 0.5, 0.4231], ["N", 0.1667, 0.8333, 0.4231], ["N", 0.0, 0.0, 0.4231], ["N", 0.1667, 0.3333, 0.4231], ["N", 0.3333, 0.6667, 0.4231], ["N", 0.3333, 0.1667, 0.4231], ["N", 0.5, 0.5, 0.4231], ["N", 0.6667, 0.8333, 0.4231], ["N", 0.5, 0.0, 0.4231], ["N", 0.6667, 0.3333, 0.4231], ["N", 0.8333, 0.6667, 0.4231], ["N", 0.8333, 0.1667, 0.4231], ["Ga", 0.0, 0.5, 0.3809], ["Ga", 0.1667, 0.8333, 0.3809], ["Ga", 0.0, 0.0, 0.3809], ["Ga", 0.1667, 0.3333, 0.3809], ["Ga", 0.3333, 0.6667, 0.3809], ["Ga", 0.3333, 0.1667, 0.3809], ["Ga", 0.5, 0.5, 0.3809], ["Ga", 0.6667, 0.8333, 0.3809], ["Ga", 0.5, 0.0, 0.3809], ["Ga", 0.6667, 0.3333, 0.3809], ["Ga", 0.8333, 0.6667, 0.3809], ["Ga", 0.8333, 0.1667, 0.3809], ["N", 0.1667, 0.6667, 0.3671], ["N", 0.3333, 1.0, 0.3671], ["N", 0.1667, 0.1667, 0.3671], ["N", 0.3333, 0.5, 0.3671], ["N", 0.5, 0.8333, 0.3671], ["N", 0.5, 0.3333, 0.3671], ["N", 0.6667, 0.6667, 0.3671], ["N", 0.8333, 1.0, 0.3671], ["N", 0.6667, 0.1667, 0.3671], ["N", 0.8333, 0.5, 0.3671], ["N", 0.0, 0.8333, 0.3671], ["N", 1.0, 0.3333, 0.3671], ["H", 0.3333, 1.0, 0.3451], ["H", 0.1667, 0.1667, 0.3451], ["H", 0.3333, 0.5, 0.3451], ["H", 0.5, 0.8333, 0.3451], ["H", 0.6667, 0.6667, 0.3451], ["H", 0.6667, 0.1667, 0.3451], ["H", 0.8333, 0.5, 0.3451], ["H", 0.0, 0.8333, 0.3451], ["H", 1.0, 0.3333, 0.3451], ["Ga", 0.996, 0.4975, 0.9981], ["Ga", 0.1655, 0.8288, 0.0017], ["Ga", 0.9993, 0.996, 0.9998], ["Ga", 0.1726, 0.3298, 0.9967], ["Ga", 0.331, 0.6607, 0.0032], ["Ga", 0.3335, 0.1595, 0.0012], ["Ga", 0.5003, 0.4973, 0.0008], ["Ga", 0.6652, 0.831, 0.0005], ["Ga", 0.4985, 0.9935, 0.0002], ["Ga", 0.6647, 0.3301, 0.0009], ["Ga", 0.8322, 0.6637, 0.9993], ["Ga", 0.8317, 0.1604, 0.9977], ["N", 0.1626, 0.6608, 0.014], ["N", 0.3338, 0.9952, 0.0148], ["N", 0.166, 0.1616, 0.0131], ["N", 0.332, 0.4937, 0.0144], ["N", 0.4997, 0.8298, 0.0148], ["N", 0.4979, 0.3283, 0.0146], ["N", 0.667, 0.6657, 0.0139], ["N", 0.8331, 0.997, 0.0137], ["N", 0.667, 0.1623, 0.0139], ["N", 0.8308, 0.4975, 0.0138], ["N", 0.998, 0.8297, 0.0135], ["N", 0.002, 0.3302, 0.0103], ["Ga", 0.1654, 0.6655, 0.0562], ["Ga", 0.334, 0.9998, 0.0565], ["Ga", 0.1665, 0.1664, 0.0555], ["Ga", 0.3329, 0.498, 0.0561], ["Ga", 0.5007, 0.8336, 0.0565], ["Ga", 0.5, 0.3327, 0.0563], ["Ga", 0.667, 0.6667, 0.0559], ["Ga", 0.8333, 0.0, 0.0557], ["Ga", 0.6671, 0.166, 0.0557], ["Ga", 0.8332, 0.5, 0.0558], ["Ga", 0.9992, 0.833, 0.0558], ["Ga", 0.0006, 0.3329, 0.0543], ["N", 0.0, 0.5, 0.0698], ["N", 0.1667, 0.8333, 0.0698], ["N", 0.0, 0.0, 0.0698], ["N", 0.1667, 0.3333, 0.0698], ["N", 0.3333, 0.6667, 0.0698], ["N", 0.3333, 0.1667, 0.0698], ["N", 0.5, 0.5, 0.0698], ["N", 0.6667, 0.8333, 0.0698], ["N", 0.5, 0.0, 0.0698], ["N", 0.6667, 0.3333, 0.0698], ["N", 0.8333, 0.6667, 0.0698], ["N", 0.8333, 0.1667, 0.0698], ["Ga", 0.0, 0.5, 0.112], ["Ga", 0.1667, 0.8333, 0.112], ["Ga", 0.0, 0.0, 0.112], ["Ga", 0.1667, 0.3333, 0.112], ["Ga", 0.3333, 0.6667, 0.112], ["Ga", 0.3333, 0.1667, 0.112], ["Ga", 0.5, 0.5, 0.112], ["Ga", 0.6667, 0.8333, 0.112], ["Ga", 0.5, 0.0, 0.112], ["Ga", 0.6667, 0.3333, 0.112], ["Ga", 0.8333, 0.6667, 0.112], ["Ga", 0.8333, 0.1667, 0.112], ["N", 0.1667, 0.6667, 0.1258], ["N", 0.3333, 1.0, 0.1258], ["N", 0.1667, 0.1667, 0.1258], ["N", 0.3333, 0.5, 0.1258], ["N", 0.5, 0.8333, 0.1258], ["N", 0.5, 0.3333, 0.1258], ["N", 0.6667, 0.6667, 0.1258], ["N", 0.8333, 1.0, 0.1258], ["N", 0.6667, 0.1667, 0.1258], ["N", 0.8333, 0.5, 0.1258], ["N", 0.0, 0.8333, 0.1258], ["N", 1.0, 0.3333, 0.1258], ["Ga", 0.1667, 0.6667, 0.168], ["Ga", 0.3333, 1.0, 0.168], ["Ga", 0.1667, 0.1667, 0.168], ["Ga", 0.3333, 0.5, 0.168], ["Ga", 0.5, 0.8333, 0.168], ["Ga", 0.5, 0.3333, 0.168], ["Ga", 0.6667, 0.6667, 0.168], ["Ga", 0.8333, 1.0, 0.168], ["Ga", 0.6667, 0.1667, 0.168], ["Ga", 0.8333, 0.5, 0.168], ["Ga", 0.0, 0.8333, 0.168], ["Ga", 1.0, 0.3333, 0.168], ["N", 0.0, 0.5, 0.1818], ["N", 0.1667, 0.8333, 0.1818], ["N", 0.0, 0.0, 0.1818], ["N", 0.1667, 0.3333, 0.1818], ["N", 0.3333, 0.6667, 0.1818], ["N", 0.3333, 0.1667, 0.1818], ["N", 0.5, 0.5, 0.1818], ["N", 0.6667, 0.8333, 0.1818], ["N", 0.5, 0.0, 0.1818], ["N", 0.6667, 0.3333, 0.1818], ["N", 0.8333, 0.6667, 0.1818], ["N", 0.8333, 0.1667, 0.1818], ["Ga", 0.0, 0.5, 0.224], ["Ga", 0.1667, 0.8333, 0.224], ["Ga", 0.0, 0.0, 0.224], ["Ga", 0.1667, 0.3333, 0.224], ["Ga", 0.3333, 0.6667, 0.224], ["Ga", 0.3333, 0.1667, 0.224], ["Ga", 0.5, 0.5, 0.224], ["Ga", 0.6667, 0.8333, 0.224], ["Ga", 0.5, 0.0, 0.224], ["Ga", 0.6667, 0.3333, 0.224], ["Ga", 0.8333, 0.6667, 0.224], ["Ga", 0.8333, 0.1667, 0.224], ["N", 0.1667, 0.6667, 0.2378], ["N", 0.3333, 1.0, 0.2378], ["N", 0.1667, 0.1667, 0.2378], ["N", 0.3333, 0.5, 0.2378], ["N", 0.5, 0.8333, 0.2378], ["N", 0.5, 0.3333, 0.2378], ["N", 0.6667, 0.6667, 0.2378], ["N", 0.8333, 1.0, 0.2378], ["N", 0.6667, 0.1667, 0.2378], ["N", 0.8333, 0.5, 0.2378], ["N", 0.0, 0.8333, 0.2378], ["N", 1.0, 0.3333, 0.2378], ["H", 0.3333, 1.0, 0.2597], ["H", 0.1667, 0.1667, 0.2597], ["H", 0.3333, 0.5, 0.2597], ["H", 0.5, 0.8333, 0.2597], ["H", 0.6667, 0.6667, 0.2597], ["H", 0.6667, 0.1667, 0.2597], ["H", 0.8333, 0.5, 0.2597], ["H", 0.0, 0.8333, 0.2597], ["H", 1.0, 0.3333, 0.2597], ["Ta", 0.8421, 0.9908, 0.9364], ["O", 0.6546, 0.6899, 0.6884], ["Ti", 0.8625, 0.1287, 0.8075], ["O", 0.2582, 0.9164, 0.7903], ["O", 0.9452, 0.7298, 0.8114], ["O", 0.853, 0.422, 0.7345], ["Ta", 0.9471, 0.3361, 0.6662], ["Ta", 0.7611, 0.6159, 0.8266], ["Ti", 0.035, 0.5679, 0.7193], ["O", 0.2838, 0.3538, 0.6894], ["O", 0.6718, 0.7095, 0.805], ["O", 0.6817, 0.6573, 0.8603], ["O", 0.5195, 0.8657, 0.6913], ["N", 0.2772, 0.1401, 0.7578], ["O", 0.8453, 0.6849, 0.6459], ["N", 0.5022, 0.6564, 0.9162], ["Ti", 0.5041, 0.705, 0.6652], ["O", 0.666, 0.3069, 0.9613], ["O", 0.0307, 0.6585, 0.689], ["O", 0.6583, 0.8249, 0.9589], ["O", 0.0214, 0.0039, 0.6538], ["O", 0.8541, 0.1054, 0.6865], ["O", 0.0142, 0.4803, 0.6404], ["O", 0.8245, 0.6677, 0.9588], ["O", 0.3485, 0.1515, 0.96], ["O", 0.3358, 0.8114, 0.9175], ["O", 0.9499, 0.1168, 0.8404], ["N", 0.8745, 0.3061, 0.8043], ["Ti", 0.9698, 0.5231, 0.8761], ["O", 0.8011, 0.1775, 0.6413], ["O", 0.6518, 0.4044, 0.6417], ["Ti", 0.3848, 0.0895, 0.6685], ["O", 0.2333, 0.9657, 0.9061], ["Ti", 0.688, 0.302, 0.8216], ["O", 0.9149, 0.1099, 0.9038], ["Ti", 0.2228, 0.8123, 0.8896], ["Ti", 0.3149, 0.974, 0.9416], ["O", 0.5327, 0.5628, 0.6441], ["Ti", 0.5917, 0.7947, 0.7879], ["O", 0.6343, 0.1356, 0.7012], ["Ti", 0.462, 0.7795, 0.9402], ["O", 0.4332, 0.9478, 0.746], ["O", 0.5827, 0.1528, 0.9083], ["Ta", 0.6811, 0.3207, 0.7159], ["N", 0.7971, 0.1208, 0.9568], ["Ta", 0.5711, 0.5959, 0.7244], ["O", 0.2219, 0.321, 0.9586], ["O", 0.4393, 0.6805, 0.8577], ["O", 0.2289, 0.9561, 0.6873], ["Ta", 0.4118, 0.0779, 0.7706], ["N", 0.2065, 0.461, 0.8214], ["O", 0.3447, 0.6602, 0.9639], ["Ta", 0.6055, 0.7495, 0.8835], ["Ta", 0.0719, 0.428, 0.793], ["Ta", 0.2957, 0.6487, 0.8326], ["N", 0.5082, 0.0442, 0.6464], ["Ti", 0.3338, 0.2492, 0.7224], ["O", 0.6539, 0.4773, 0.7037], ["Ti", 0.3744, 0.324, 0.9437], ["O", 0.4209, 0.7545, 0.802], ["O", 0.5973, 0.2717, 0.8602], ["N", 0.6709, 0.4437, 0.8076], ["O", 0.6998, 0.5364, 0.9128], ["O", 0.9758, 0.5235, 0.9598], ["Ta", 0.6505, 0.0362, 0.6697], ["Ti", 0.906, 0.79, 0.7396], ["Ti", 0.6532, 0.6326, 0.9384], ["O", 0.0121, 0.6964, 0.7478], ["O", 0.8445, 0.5211, 0.851], ["Ti", 0.0769, 0.084, 0.7565], ["O", 0.5344, 0.1513, 0.8024], ["O", 0.8233, 0.4085, 0.9057], ["O", 0.7272, 0.1371, 0.8498], ["O", 0.3603, 0.6713, 0.6436], ["O", 0.6482, 0.871, 0.6456], ["Ti", 0.8996, 0.1868, 0.8698], ["O", 0.7722, 0.8254, 0.9106], ["N", 0.4908, 0.9799, 0.9583], ["O", 0.7064, 0.9778, 0.7924], ["O", 0.1036, 0.2885, 0.6436], ["O", 0.8091, 0.3658, 0.6807], ["N", 0.3136, 0.1778, 0.645], ["O", 0.3903, 0.9331, 0.8625], ["O", 0.1626, 0.6693, 0.8565], ["Ti", 0.8939, 0.5683, 0.9321], ["O", 0.1774, 0.8539, 0.9624], ["Ti", 0.5611, 0.0544, 0.8727], ["O", 0.0012, 0.3724, 0.8709], ["Ti", 0.941, 0.0098, 0.6995], ["O", 0.4484, 0.3127, 0.9081], ["N", 0.0336, 0.6682, 0.9039], ["Ti", 0.42, 0.7948, 0.7272], ["O", 0.1449, 0.41, 0.7571], ["O", 0.5427, 0.7429, 0.7478], ["N", 0.2366, 0.6519, 0.7288], ["O", 0.1168, 0.617, 0.7947], ["O", 0.417, 0.6191, 0.7024], ["Ta", 0.2386, 0.4692, 0.7203], ["Ti", 0.0842, 0.77, 0.7855], ["O", 0.5592, 0.2408, 0.7477], ["Ti", 0.6829, 0.5508, 0.6631], ["N", 0.4063, 0.4306, 0.7374], ["Ti", 0.0637, 0.8233, 0.6706], ["O", 0.4526, 0.2231, 0.6973], ["O", 0.7309, 0.6593, 0.7486], ["O", 0.0293, 0.907, 0.7693], ["N", 0.1186, 0.1357, 0.7125], ["O", 0.009, 0.1625, 0.7826], ["N", 0.0707, 0.418, 0.6996], ["N", 0.5188, 0.4843, 0.9606], ["O", 0.148, 0.82, 0.6392], ["Ti", 0.1809, 0.2028, 0.6651], ["O", 0.9781, 0.9963, 0.9596], ["Ti", 0.6506, 0.152, 0.9459], ["Ti", 0.6203, 0.3446, 0.8965], ["O", 0.9352, 0.8281, 0.7008], ["O", 0.6151, 0.929, 0.8883], ["O", 0.8848, 0.9577, 0.7375]]}, "structure_after_r2scan": {"lattice_angstrom": [[9.567, 5.524, 0.0], [-9.567, 5.524, 0.0], [0.0, 0.0, 46.387]], "sites_fractional": [["Ga", 0.0027, 0.5022, 0.603], ["Ga", 0.1688, 0.8354, 0.6026], ["Ga", 0.0033, 0.0007, 0.6068], ["Ga", 0.1602, 0.3309, 0.6041], ["Ga", 0.3352, 0.6697, 0.6051], ["Ga", 0.3355, 0.1725, 0.6034], ["Ga", 0.5021, 0.5052, 0.6054], ["Ga", 0.6672, 0.8408, 0.6055], ["Ga", 0.4998, 0.0071, 0.6066], ["Ga", 0.6677, 0.3428, 0.6051], ["Ga", 0.8387, 0.6729, 0.6054], ["Ga", 0.8304, 0.1691, 0.6023], ["N", 0.1702, 0.6686, 0.5906], ["N", 0.3349, 0.0044, 0.5907], ["N", 0.1648, 0.1667, 0.5906], ["N", 0.3313, 0.499, 0.5921], ["N", 0.5007, 0.84, 0.5914], ["N", 0.5014, 0.3405, 0.5903], ["N", 0.6704, 0.6741, 0.5918], ["N", 0.837, 0.0025, 0.592], ["N", 0.6645, 0.1738, 0.5909], ["N", 0.8375, 0.5066, 0.591], ["N", 0.0013, 0.8369, 0.5907], ["N", 0.9981, 0.3333, 0.5894], ["Ga", 0.1677, 0.6668, 0.5486], ["Ga", 0.3344, 0.0008, 0.5488], ["Ga", 0.1659, 0.1662, 0.5489], ["Ga", 0.3332, 0.4996, 0.5494], ["Ga", 0.5002, 0.8347, 0.5494], ["Ga", 0.5004, 0.3346, 0.5487], ["Ga", 0.6675, 0.6679, 0.5495], ["Ga", 0.8343, 0.9997, 0.5493], ["Ga", 0.6654, 0.1676, 0.549], ["Ga", 0.8335, 0.5008, 0.549], ["Ga", 0.9996, 0.8339, 0.5489], ["Ga", 0.0, 0.3332, 0.548], ["N", 0.0, 0.5, 0.5351], ["N", 0.1667, 0.8333, 0.5351], ["N", 0.0, 0.0, 0.5351], ["N", 0.1667, 0.3333, 0.5351], ["N", 0.3333, 0.6667, 0.5351], ["N", 0.3333, 0.1667, 0.5351], ["N", 0.5, 0.5, 0.5351], ["N", 0.6667, 0.8333, 0.5351], ["N", 0.5, 0.0, 0.5351], ["N", 0.6667, 0.3333, 0.5351], ["N", 0.8333, 0.6667, 0.5351], ["N", 0.8333, 0.1667, 0.5351], ["Ga", 0.0, 0.5, 0.4929], ["Ga", 0.1667, 0.8333, 0.4929], ["Ga", 0.0, 0.0, 0.4929], ["Ga", 0.1667, 0.3333, 0.4929], ["Ga", 0.3333, 0.6667, 0.4929], ["Ga", 0.3333, 0.1667, 0.4929], ["Ga", 0.5, 0.5, 0.4929], ["Ga", 0.6667, 0.8333, 0.4929], ["Ga", 0.5, 0.0, 0.4929], ["Ga", 0.6667, 0.3333, 0.4929], ["Ga", 0.8333, 0.6667, 0.4929], ["Ga", 0.8333, 0.1667, 0.4929], ["N", 0.1667, 0.6667, 0.4791], ["N", 0.3333, 1.0, 0.4791], ["N", 0.1667, 0.1667, 0.4791], ["N", 0.3333, 0.5, 0.4791], ["N", 0.5, 0.8333, 0.4791], ["N", 0.5, 0.3333, 0.4791], ["N", 0.6667, 0.6667, 0.4791], ["N", 0.8333, 1.0, 0.4791], ["N", 0.6667, 0.1667, 0.4791], ["N", 0.8333, 0.5, 0.4791], ["N", 0.0, 0.8333, 0.4791], ["N", 1.0, 0.3333, 0.4791], ["Ga", 0.1667, 0.6667, 0.4369], ["Ga", 0.3333, 1.0, 0.4369], ["Ga", 0.1667, 0.1667, 0.4369], ["Ga", 0.3333, 0.5, 0.4369], ["Ga", 0.5, 0.8333, 0.4369], ["Ga", 0.5, 0.3333, 0.4369], ["Ga", 0.6667, 0.6667, 0.4369], ["Ga", 0.8333, 1.0, 0.4369], ["Ga", 0.6667, 0.1667, 0.4369], ["Ga", 0.8333, 0.5, 0.4369], ["Ga", 0.0, 0.8333, 0.4369], ["Ga", 1.0, 0.3333, 0.4369], ["N", 0.0, 0.5, 0.4231], ["N", 0.1667, 0.8333, 0.4231], ["N", 0.0, 0.0, 0.4231], ["N", 0.1667, 0.3333, 0.4231], ["N", 0.3333, 0.6667, 0.4231], ["N", 0.3333, 0.1667, 0.4231], ["N", 0.5, 0.5, 0.4231], ["N", 0.6667, 0.8333, 0.4231], ["N", 0.5, 0.0, 0.4231], ["N", 0.6667, 0.3333, 0.4231], ["N", 0.8333, 0.6667, 0.4231], ["N", 0.8333, 0.1667, 0.4231], ["Ga", 0.0, 0.5, 0.3809], ["Ga", 0.1667, 0.8333, 0.3809], ["Ga", 0.0, 0.0, 0.3809], ["Ga", 0.1667, 0.3333, 0.3809], ["Ga", 0.3333, 0.6667, 0.3809], ["Ga", 0.3333, 0.1667, 0.3809], ["Ga", 0.5, 0.5, 0.3809], ["Ga", 0.6667, 0.8333, 0.3809], ["Ga", 0.5, 0.0, 0.3809], ["Ga", 0.6667, 0.3333, 0.3809], ["Ga", 0.8333, 0.6667, 0.3809], ["Ga", 0.8333, 0.1667, 0.3809], ["N", 0.1667, 0.6667, 0.3671], ["N", 0.3333, 1.0, 0.3671], ["N", 0.1667, 0.1667, 0.3671], ["N", 0.3333, 0.5, 0.3671], ["N", 0.5, 0.8333, 0.3671], ["N", 0.5, 0.3333, 0.3671], ["N", 0.6667, 0.6667, 0.3671], ["N", 0.8333, 1.0, 0.3671], ["N", 0.6667, 0.1667, 0.3671], ["N", 0.8333, 0.5, 0.3671], ["N", 0.0, 0.8333, 0.3671], ["N", 1.0, 0.3333, 0.3671], ["H", 0.3333, 1.0, 0.3451], ["H", 0.1667, 0.1667, 0.3451], ["H", 0.3333, 0.5, 0.3451], ["H", 0.5, 0.8333, 0.3451], ["H", 0.6667, 0.6667, 0.3451], ["H", 0.6667, 0.1667, 0.3451], ["H", 0.8333, 0.5, 0.3451], ["H", 0.0, 0.8333, 0.3451], ["H", 1.0, 0.3333, 0.3451], ["Ga", 0.9972, 0.4974, 0.9981], ["Ga", 0.1664, 0.8289, 0.0016], ["Ga", 0.9999, 0.9951, 0.0005], ["Ga", 0.1733, 0.3291, 0.9969], ["Ga", 0.3324, 0.6606, 0.0028], ["Ga", 0.3344, 0.1597, 0.0009], ["Ga", 0.5009, 0.496, 0.0004], ["Ga", 0.6655, 0.8301, 0.0005], ["Ga", 0.4986, 0.9927, 0.0001], ["Ga", 0.6659, 0.329, 0.0009], ["Ga", 0.8331, 0.6628, 0.9993], ["Ga", 0.8323, 0.1591, 0.9979], ["N", 0.1643, 0.661, 0.0139], ["N", 0.3344, 0.9953, 0.0148], ["N", 0.1671, 0.1612, 0.0132], ["N", 0.3331, 0.4936, 0.0142], ["N", 0.5005, 0.8293, 0.0148], ["N", 0.499, 0.3277, 0.0145], ["N", 0.6677, 0.6648, 0.0137], ["N", 0.8334, 0.9957, 0.014], ["N", 0.6676, 0.1613, 0.0139], ["N", 0.8319, 0.497, 0.0138], ["N", 0.9988, 0.8286, 0.0137], ["N", 0.0028, 0.3298, 0.0105], ["Ga", 0.1657, 0.6655, 0.056], ["Ga", 0.3341, 0.9999, 0.0564], ["Ga", 0.1668, 0.1665, 0.0555], ["Ga", 0.333, 0.4982, 0.056], ["Ga", 0.5007, 0.8337, 0.0564], ["Ga", 0.5001, 0.3326, 0.0562], ["Ga", 0.667, 0.6666, 0.0558], ["Ga", 0.8331, 0.9999, 0.0558], ["Ga", 0.667, 0.1657, 0.0557], ["Ga", 0.8333, 0.4999, 0.0557], ["Ga", 0.9993, 0.8326, 0.0559], ["Ga", 0.0006, 0.3328, 0.0543], ["N", 0.0, 0.5, 0.0698], ["N", 0.1667, 0.8333, 0.0698], ["N", 0.0, 0.0, 0.0698], ["N", 0.1667, 0.3333, 0.0698], ["N", 0.3333, 0.6667, 0.0698], ["N", 0.3333, 0.1667, 0.0698], ["N", 0.5, 0.5, 0.0698], ["N", 0.6667, 0.8333, 0.0698], ["N", 0.5, 0.0, 0.0698], ["N", 0.6667, 0.3333, 0.0698], ["N", 0.8333, 0.6667, 0.0698], ["N", 0.8333, 0.1667, 0.0698], ["Ga", 0.0, 0.5, 0.112], ["Ga", 0.1667, 0.8333, 0.112], ["Ga", 0.0, 0.0, 0.112], ["Ga", 0.1667, 0.3333, 0.112], ["Ga", 0.3333, 0.6667, 0.112], ["Ga", 0.3333, 0.1667, 0.112], ["Ga", 0.5, 0.5, 0.112], ["Ga", 0.6667, 0.8333, 0.112], ["Ga", 0.5, 0.0, 0.112], ["Ga", 0.6667, 0.3333, 0.112], ["Ga", 0.8333, 0.6667, 0.112], ["Ga", 0.8333, 0.1667, 0.112], ["N", 0.1667, 0.6667, 0.1258], ["N", 0.3333, 1.0, 0.1258], ["N", 0.1667, 0.1667, 0.1258], ["N", 0.3333, 0.5, 0.1258], ["N", 0.5, 0.8333, 0.1258], ["N", 0.5, 0.3333, 0.1258], ["N", 0.6667, 0.6667, 0.1258], ["N", 0.8333, 1.0, 0.1258], ["N", 0.6667, 0.1667, 0.1258], ["N", 0.8333, 0.5, 0.1258], ["N", 0.0, 0.8333, 0.1258], ["N", 1.0, 0.3333, 0.1258], ["Ga", 0.1667, 0.6667, 0.168], ["Ga", 0.3333, 1.0, 0.168], ["Ga", 0.1667, 0.1667, 0.168], ["Ga", 0.3333, 0.5, 0.168], ["Ga", 0.5, 0.8333, 0.168], ["Ga", 0.5, 0.3333, 0.168], ["Ga", 0.6667, 0.6667, 0.168], ["Ga", 0.8333, 1.0, 0.168], ["Ga", 0.6667, 0.1667, 0.168], ["Ga", 0.8333, 0.5, 0.168], ["Ga", 0.0, 0.8333, 0.168], ["Ga", 1.0, 0.3333, 0.168], ["N", 0.0, 0.5, 0.1818], ["N", 0.1667, 0.8333, 0.1818], ["N", 0.0, 0.0, 0.1818], ["N", 0.1667, 0.3333, 0.1818], ["N", 0.3333, 0.6667, 0.1818], ["N", 0.3333, 0.1667, 0.1818], ["N", 0.5, 0.5, 0.1818], ["N", 0.6667, 0.8333, 0.1818], ["N", 0.5, 0.0, 0.1818], ["N", 0.6667, 0.3333, 0.1818], ["N", 0.8333, 0.6667, 0.1818], ["N", 0.8333, 0.1667, 0.1818], ["Ga", 0.0, 0.5, 0.224], ["Ga", 0.1667, 0.8333, 0.224], ["Ga", 0.0, 0.0, 0.224], ["Ga", 0.1667, 0.3333, 0.224], ["Ga", 0.3333, 0.6667, 0.224], ["Ga", 0.3333, 0.1667, 0.224], ["Ga", 0.5, 0.5, 0.224], ["Ga", 0.6667, 0.8333, 0.224], ["Ga", 0.5, 0.0, 0.224], ["Ga", 0.6667, 0.3333, 0.224], ["Ga", 0.8333, 0.6667, 0.224], ["Ga", 0.8333, 0.1667, 0.224], ["N", 0.1667, 0.6667, 0.2378], ["N", 0.3333, 1.0, 0.2378], ["N", 0.1667, 0.1667, 0.2378], ["N", 0.3333, 0.5, 0.2378], ["N", 0.5, 0.8333, 0.2378], ["N", 0.5, 0.3333, 0.2378], ["N", 0.6667, 0.6667, 0.2378], ["N", 0.8333, 1.0, 0.2378], ["N", 0.6667, 0.1667, 0.2378], ["N", 0.8333, 0.5, 0.2378], ["N", 0.0, 0.8333, 0.2378], ["N", 1.0, 0.3333, 0.2378], ["H", 0.3333, 1.0, 0.2597], ["H", 0.1667, 0.1667, 0.2597], ["H", 0.3333, 0.5, 0.2597], ["H", 0.5, 0.8333, 0.2597], ["H", 0.6667, 0.6667, 0.2597], ["H", 0.6667, 0.1667, 0.2597], ["H", 0.8333, 0.5, 0.2597], ["H", 0.0, 0.8333, 0.2597], ["H", 1.0, 0.3333, 0.2597], ["Ta", 0.8434, 0.9841, 0.937], ["O", 0.665, 0.6872, 0.6887], ["Ti", 0.8626, 0.1355, 0.8121], ["O", 0.2737, 0.9116, 0.7927], ["O", 0.9628, 0.7281, 0.8144], ["O", 0.8651, 0.4282, 0.7334], ["Ta", 0.956, 0.3275, 0.6669], ["Ta", 0.7727, 0.6246, 0.8271], ["Ti", 0.0463, 0.5807, 0.719], ["O", 0.2627, 0.3129, 0.6909], ["O", 0.7011, 0.7259, 0.8036], ["O", 0.6909, 0.666, 0.8599], ["O", 0.5303, 0.8571, 0.6919], ["N", 0.3032, 0.144, 0.7631], ["O", 0.8545, 0.6898, 0.6464], ["N", 0.5044, 0.6517, 0.9157], ["Ti", 0.5097, 0.699, 0.6656], ["O", 0.6695, 0.3032, 0.9616], ["O", 0.0289, 0.6816, 0.6915], ["O", 0.6594, 0.8235, 0.9592], ["O", 0.0327, 0.995, 0.6472], ["O", 0.8669, 0.1094, 0.689], ["O", 0.0153, 0.4727, 0.6411], ["O", 0.8234, 0.6623, 0.959], ["O", 0.3504, 0.1521, 0.9599], ["O", 0.3352, 0.809, 0.9177], ["O", 0.9699, 0.1251, 0.8427], ["N", 0.8846, 0.3157, 0.8082], ["Ti", 0.9766, 0.5214, 0.8756], ["O", 0.807, 0.1639, 0.6418], ["O", 0.6641, 0.4038, 0.6422], ["Ti", 0.3973, 0.1005, 0.669], ["O", 0.2356, 0.9647, 0.9058], ["Ti", 0.7051, 0.322, 0.8232], ["O", 0.9285, 0.1058, 0.9055], ["Ti", 0.2259, 0.8112, 0.8893], ["Ti", 0.3163, 0.9729, 0.9412], ["O", 0.5387, 0.5567, 0.6446], ["Ti", 0.6117, 0.8035, 0.7869], ["O", 0.6355, 0.1239, 0.7019], ["Ti", 0.467, 0.7814, 0.9391], ["O", 0.4475, 0.9385, 0.7487], ["O", 0.5867, 0.1536, 0.9085], ["Ta", 0.6899, 0.3145, 0.7164], ["N", 0.7982, 0.1162, 0.9572], ["Ta", 0.582, 0.5899, 0.7243], ["O", 0.2228, 0.3191, 0.959], ["O", 0.4454, 0.6911, 0.8581], ["O", 0.2193, 0.9997, 0.6848], ["Ta", 0.4337, 0.0763, 0.774], ["N", 0.2189, 0.4592, 0.8235], ["O", 0.353, 0.6648, 0.9637], ["Ta", 0.6072, 0.7525, 0.8836], ["Ta", 0.0845, 0.4145, 0.7945], ["Ta", 0.3014, 0.6493, 0.8313], ["N", 0.5105, 0.0384, 0.6475], ["Ti", 0.3321, 0.2375, 0.7246], ["O", 0.6641, 0.4731, 0.7033], ["Ti", 0.374, 0.3231, 0.943], ["O", 0.4393, 0.7472, 0.8014], ["O", 0.6035, 0.2623, 0.8608], ["N", 0.6749, 0.452, 0.8079], ["O", 0.7047, 0.5356, 0.9123], ["O", 0.9798, 0.523, 0.9597], ["Ta", 0.6562, 0.0308, 0.6699], ["Ti", 0.9211, 0.797, 0.7426], ["Ti", 0.6566, 0.6287, 0.9377], ["O", 0.028, 0.7032, 0.7497], ["O", 0.84, 0.5083, 0.8511], ["Ti", 0.1107, 0.0994, 0.7674], ["O", 0.5502, 0.1534, 0.8056], ["O", 0.8289, 0.4082, 0.906], ["O", 0.7437, 0.1262, 0.852], ["O", 0.3665, 0.6689, 0.644], ["O", 0.6533, 0.8667, 0.6457], ["Ti", 0.9178, 0.1889, 0.8723], ["O", 0.7749, 0.8195, 0.9115], ["N", 0.4921, 0.9805, 0.9584], ["O", 0.7125, 0.9872, 0.7946], ["O", 0.1104, 0.2814, 0.6433], ["O", 0.8124, 0.3485, 0.681], ["N", 0.3374, 0.1938, 0.6438], ["O", 0.4011, 0.9359, 0.8629], ["O", 0.1684, 0.6681, 0.8568], ["Ti", 0.8976, 0.5657, 0.9317], ["O", 0.1796, 0.854, 0.9624], ["Ti", 0.5705, 0.0581, 0.8727], ["O", 0.0139, 0.3755, 0.8741], ["Ti", 0.9391, 0.0307, 0.7143], ["O", 0.4538, 0.3115, 0.9077], ["N", 0.037, 0.6668, 0.9036], ["Ti", 0.4324, 0.7929, 0.728], ["O", 0.1673, 0.4222, 0.7577], ["O", 0.552, 0.7351, 0.7472], ["N", 0.2462, 0.6512, 0.727], ["O", 0.134, 0.6124, 0.7962], ["O", 0.4205, 0.5996, 0.7012], ["Ta", 0.2414, 0.4611, 0.7198], ["Ti", 0.0999, 0.766, 0.7877], ["O", 0.5851, 0.2285, 0.7497], ["Ti", 0.6913, 0.549, 0.6635], ["N", 0.4164, 0.4212, 0.7364], ["Ti", 0.0545, 0.8379, 0.6686], ["O", 0.4634, 0.2199, 0.7], ["O", 0.7459, 0.6544, 0.7478], ["O", 0.0402, 0.9084, 0.773], ["N", 0.1193, 0.1487, 0.7283], ["O", 0.0271, 0.1951, 0.7885], ["N", 0.0741, 0.4178, 0.7], ["N", 0.5185, 0.4797, 0.9604], ["O", 0.1574, 0.8248, 0.6418], ["Ti", 0.1826, 0.1808, 0.6619], ["O", 0.9775, 0.9889, 0.9605], ["Ti", 0.6542, 0.1495, 0.9457], ["Ti", 0.6244, 0.3431, 0.8965], ["O", 0.9528, 0.8699, 0.7052], ["O", 0.6153, 0.9286, 0.8935], ["O", 0.8632, 0.9469, 0.7472]]}, "definitions": "The barrier for holes is the channel's valence edge less the insulator's, and that for electrons is the insulator's conduction edge less the channel's. By our own rule, the glass's valence edge passes over one filled level for every 20 anions, which in oxides usually puts it 0.2 to 0.7 eV under the highest, and with nitrogen can put it further. Its conduction edge passes over up to as many empty levels that are spread over fewer than ten atoms.", "run_times": ["r²SCAN and HSE06 on the channel's crystal (4 atoms): 11 s on 16 vCPUs (Intel Xeon).", "melt, quench and vibrations of the glass with PET-MAD, 6 runs (109 atoms): 1,966 to 2,389 s each on 4 vCPUs (AMD EPYC).", "r²SCAN relaxation of the glass in the DFT code, 6 runs (109 atoms): 270 to 823 s each on 16 vCPUs (AMD EPYC).", "levels of the glass in the DFT code, once with HSE06 and twice with dielectric-dependent PBE0, 6 runs (109 atoms): 324 to 640 s each on 16 vCPUs (AMD EPYC, Intel Xeon).", "melt and quench of the insulator on the channel with PET-MAD, 10 runs (286 atoms): 1,251 to 1,834 s each on 16 vCPUs (AMD EPYC).", "r²SCAN relaxation of the stack in the DFT code, 10 runs (376 atoms): 429 to 1,121 s each on 16 vCPUs (AMD EPYC)."]}